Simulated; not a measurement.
{"material": "amorphous Pr₀.₇Be₀.₃O₁.₃₅ on InGaAs₂", "family": "amorphous insulators on silicon, germanium and other cubic channels", "design": {"channel": "InGaAs2", "host": "Pr", "guest": "Be", "share": 0.3, "nitrogen": 0}, "what": "one cell of amorphous Pr₀.₇Be₀.₃O₁.₃₅", "formula": "Be13Pr30O58", "method": "Quenched from the melt with the learned potential PET-MAD, which also gave the vibrations, and relaxed with its cell in r²SCAN (our DFT code). The gap with vibrations is from one snapshot, so its difference from the gap at rest is noisy. A gap is at Γ. It passes over one filled level for every 20 anions, and up to as many empty ones that are spread over fewer than ten atoms. The optical permittivity is from r²SCAN in VASP.", "check_against_measurements": {"summary": "This method failed its check, against internal photoemission from one group on 12 channels and photoemission from seven groups on silicon. Between channels, a change in the insulator's conduction edge over the channel's valence edge was 0.68 eV off (root mean square), where 0.5 was allowed and predicting no change gives 0.70. A change of insulator was 0.69 eV off for electrons, against 0.64, and 0.87 for holes, against 0.92. Without silica, both were about twice as far off as predicting no change. Against internal photoemission, the conduction edges of insulators other than silica lay 0.5 eV too low on silicon, on average, and 0.5 eV too high on germanium. Barriers for holes were 0.7 eV too high on average, and Al₂O₃'s and HfO₂'s on silicon 0.9 to 2.3 eV too high. Nine of the alloy channels weren't compared, SiGe among them. The channel's gap, which the barrier for electrons subtracts, is unchecked, as are the density, the permittivity and the bonds.", "properties": {}}, "known_limit": "Where our DFT code holds a lanthanide's 4f shell in the core, it uses pslibrary's PAW files with an added f projector. That projector was set by agreement with VASP, so a repeat in VASP isn't wholly independent.", "caveats": ["The learned potential treated Pr as La. DFT has Pr with its 4f shell in the core, so the edges leave out any 4f levels.", "By our own rule, a cell is partly crystallised if its cations' strongest Bragg peak is over half a perfect crystal's. Glassy ones have 0.15 to 0.4 of it, and some lie between.", "The hybrid's gaps of these glasses can miss those of real films by about 2 eV either way. Silica's is 9.9 eV against a measured 8.9 (Afanas'ev and Stesmans, 2000)."], "quench_ps": 13.8, "partly_crystallised": false, "density_g_cm3": 5.98, "optical_permittivity_zz": 4.043, "gap_ev": {"r2scan": 3.896, "hse06": 4.855, "dielectric_dependent_pbe0": 5.572, "dielectric_dependent_pbe0_with_vibrations": 5.505}, "cations": {"Be": {"anions_around": 3.538, "median_bond_angstrom": 1.595}, "Pr": {"anions_around": 6.933, "median_bond_angstrom": 2.467}}, "largest_force_left_ev_angstrom": 0.052, "structure_from_learned_potential": {"lattice_angstrom": [[11.425, 0.0, 0.0], [0.0, 11.425, 0.0], [0.0, 0.0, 11.425]], "sites_fractional": [["O", 0.9763, 0.987, 0.2189], ["O", 0.3411, 0.9862, 0.3549], ["Pr", 0.5248, 0.2905, 0.5688], ["O", 0.5977, 0.0682, 0.1567], ["Pr", 0.3343, 0.7259, 0.0462], ["Pr", 0.0161, 0.7737, 0.9346], ["O", 0.6906, 0.2289, 0.664], ["Pr", 0.79, 0.3353, 0.022], ["O", 0.939, 0.929, 0.8078], ["O", 0.3479, 0.1765, 0.9401], ["Be", 0.0568, 0.1601, 0.543], ["O", 0.9431, 0.718, 0.1168], ["Pr", 0.1771, 0.461, 0.4412], ["Pr", 0.1244, 0.5475, 0.7488], ["O", 0.5042, 0.9374, 0.812], ["Be", 0.855, 0.5086, 0.3186], ["Be", 0.8313, 0.4978, 0.8492], ["Pr", 0.5437, 0.1001, 0.9613], ["O", 0.0193, 0.5059, 0.5722], ["Pr", 0.693, 0.764, 0.4708], ["O", 0.9473, 0.1434, 0.6222], ["Pr", 0.0457, 0.5237, 0.1211], ["Pr", 0.4819, 0.5064, 0.2638], ["Be", 0.4837, 0.7998, 0.7916], ["O", 0.3063, 0.7688, 0.235], ["O", 0.4599, 0.7592, 0.6683], ["O", 0.8643, 0.4519, 0.1911], ["O", 0.3534, 0.1337, 0.6354], ["O", 0.9592, 0.4948, 0.9191], ["O", 0.5402, 0.6958, 0.1172], ["Pr", 0.2946, 0.1676, 0.4141], ["O", 0.1839, 0.1474, 0.2361], ["O", 0.1604, 0.101, 0.774], ["Be", 0.0402, 0.3709, 0.9115], ["O", 0.2597, 0.9183, 0.6722], ["O", 0.5045, 0.8212, 0.4297], ["O", 0.7517, 0.0585, 0.9189], ["O", 0.8296, 0.4675, 0.4516], ["O", 0.9869, 0.2652, 0.9898], ["O", 0.0766, 0.2694, 0.4669], ["Pr", 0.2896, 0.98, 0.8778], ["Pr", 0.735, 0.8927, 0.8094], ["Be", 0.9346, 0.5692, 0.4782], ["Be", 0.2289, 0.0532, 0.6497], ["O", 0.0625, 0.337, 0.7698], ["O", 0.6408, 0.581, 0.5518], ["O", 0.5993, 0.4428, 0.7252], ["Pr", 0.5317, 0.4756, 0.9354], ["O", 0.3346, 0.491, 0.8256], ["Pr", 0.9801, 0.2222, 0.2699], ["Pr", 0.7935, 0.9875, 0.1232], ["O", 0.7122, 0.5906, 0.324], ["O", 0.5624, 0.1281, 0.4556], ["O", 0.812, 0.3552, 0.8091], ["O", 0.6002, 0.3938, 0.1298], ["O", 0.9963, 0.7061, 0.7381], ["O", 0.6067, 0.2844, 0.8942], ["O", 0.3588, 0.5675, 0.4105], ["Pr", 0.3006, 0.7654, 0.4441], ["Be", 0.5781, 0.7568, 0.9989], ["O", 0.8839, 0.9193, 0.483], ["O", 0.8075, 0.5673, 0.7222], ["O", 0.5021, 0.7168, 0.8952], ["Be", 0.2632, 0.5028, 0.9519], ["O", 0.1754, 0.6293, 0.9514], ["O", 0.8075, 0.1869, 0.1613], ["Pr", 0.1812, 0.9478, 0.215], ["O", 0.4069, 0.9305, 0.0525], ["Be", 0.6859, 0.5334, 0.6696], ["Pr", 0.4219, 0.5654, 0.6298], ["O", 0.6697, 0.9155, 0.6196], ["Pr", 0.7457, 0.6442, 0.1298], ["O", 0.7287, 0.8455, 0.2656], ["O", 0.6992, 0.8155, 0.9962], ["Pr", 0.4682, 0.9577, 0.5947], ["Pr", 0.2648, 0.282, 0.7727], ["O", 0.7309, 0.533, 0.9498], ["O", 0.1714, 0.3994, 0.9649], ["Pr", 0.2746, 0.2917, 0.1195], ["O", 0.1321, 0.39, 0.2395], ["Pr", 0.5029, 0.9012, 0.2385], ["O", 0.8196, 0.2188, 0.3977], ["O", 0.5984, 0.401, 0.4119], ["O", 0.1168, 0.8379, 0.4033], ["O", 0.3534, 0.504, 0.0651], ["O", 0.1661, 0.8819, 0.0058], ["Pr", 0.962, 0.1393, 0.8307], ["Be", 0.6921, 0.5036, 0.4387], ["Pr", 0.0406, 0.882, 0.6049], ["Be", 0.6817, 0.3157, 0.7771], ["O", 0.3922, 0.3101, 0.2877], ["Be", 0.9, 0.6478, 0.661], ["Pr", 0.7672, 0.0784, 0.5264], ["O", 0.9796, 0.5827, 0.3431], ["O", 0.8903, 0.6909, 0.5327], ["O", 0.3197, 0.3758, 0.5845], ["Pr", 0.8936, 0.3475, 0.6066], ["Pr", 0.9404, 0.797, 0.3256], ["O", 0.1474, 0.064, 0.5377], ["Pr", 0.64, 0.2398, 0.279], ["O", 0.2304, 0.6301, 0.5974]]}, "structure_after_r2scan": {"lattice_angstrom": [[11.454, -0.021, 0.052], [-0.021, 11.635, -0.165], [0.052, -0.165, 10.989]], "sites_fractional": [["O", 0.9832, 0.9249, 0.16], ["O", 0.3428, 0.0024, 0.361], ["Pr", 0.5206, 0.2906, 0.5767], ["O", 0.602, 0.0738, 0.1565], ["Pr", 0.3484, 0.7309, 0.0342], ["Pr", 0.0167, 0.7911, 0.9628], ["O", 0.6794, 0.2121, 0.6699], ["Pr", 0.7939, 0.3308, 0.0283], ["O", 0.9516, 0.9337, 0.8086], ["O", 0.3512, 0.1805, 0.9365], ["Be", 0.0463, 0.1669, 0.5448], ["O", 0.9387, 0.6882, 0.1211], ["Pr", 0.1733, 0.475, 0.4571], ["Pr", 0.1199, 0.5536, 0.7698], ["O", 0.4882, 0.9479, 0.7977], ["Be", 0.8843, 0.4935, 0.326], ["Be", 0.8327, 0.4913, 0.8544], ["Pr", 0.5455, 0.0923, 0.956], ["O", 0.0016, 0.5239, 0.5893], ["Pr", 0.6824, 0.7648, 0.4687], ["O", 0.9359, 0.154, 0.6255], ["Pr", 0.0537, 0.5226, 0.1179], ["Pr", 0.4759, 0.499, 0.2656], ["Be", 0.4831, 0.8137, 0.7661], ["O", 0.3262, 0.782, 0.2297], ["O", 0.4391, 0.7727, 0.643], ["O", 0.8773, 0.4338, 0.2023], ["O", 0.3449, 0.1408, 0.6249], ["O", 0.9579, 0.4812, 0.9246], ["O", 0.5461, 0.6622, 0.0763], ["Pr", 0.2791, 0.1835, 0.4145], ["O", 0.1688, 0.1462, 0.2307], ["O", 0.1566, 0.1072, 0.7707], ["Be", 0.0418, 0.366, 0.9117], ["O", 0.2499, 0.9256, 0.6547], ["O", 0.5037, 0.8351, 0.4243], ["O", 0.7528, 0.0471, 0.9144], ["O", 0.8187, 0.4887, 0.4483], ["O", 0.998, 0.2655, 0.0008], ["O", 0.0709, 0.2808, 0.4759], ["Pr", 0.2891, 0.9881, 0.8684], ["Pr", 0.7552, 0.8815, 0.7996], ["Be", 0.9256, 0.5825, 0.4853], ["Be", 0.218, 0.0578, 0.6392], ["O", 0.0647, 0.3414, 0.7651], ["O", 0.6345, 0.593, 0.5647], ["O", 0.5827, 0.4479, 0.7243], ["Pr", 0.5361, 0.4658, 0.9414], ["O", 0.3361, 0.4994, 0.8307], ["Pr", 0.9839, 0.2467, 0.2669], ["Pr", 0.7899, 0.9827, 0.1195], ["O", 0.657, 0.598, 0.3268], ["O", 0.5702, 0.1267, 0.4503], ["O", 0.8186, 0.3308, 0.8112], ["O", 0.6135, 0.3922, 0.1381], ["O", 0.9835, 0.7038, 0.7646], ["O", 0.6144, 0.2765, 0.9046], ["O", 0.3539, 0.5737, 0.4183], ["Pr", 0.307, 0.7678, 0.454], ["Be", 0.5961, 0.7364, 0.9705], ["O", 0.8932, 0.9276, 0.4762], ["O", 0.8072, 0.5478, 0.7236], ["O", 0.5198, 0.7253, 0.8581], ["Be", 0.271, 0.4998, 0.9612], ["O", 0.1758, 0.6304, 0.9726], ["O", 0.8169, 0.1774, 0.1661], ["Pr", 0.1873, 0.9448, 0.2179], ["O", 0.4163, 0.9355, 0.0437], ["Be", 0.6785, 0.5332, 0.6778], ["Pr", 0.4212, 0.5726, 0.641], ["O", 0.6687, 0.9205, 0.6173], ["Pr", 0.7395, 0.6352, 0.1377], ["O", 0.734, 0.8378, 0.2644], ["O", 0.7142, 0.8007, 0.9878], ["Pr", 0.4694, 0.9767, 0.5792], ["Pr", 0.2592, 0.2857, 0.77], ["O", 0.734, 0.5191, 0.9541], ["O", 0.1745, 0.4017, 0.9629], ["Pr", 0.2709, 0.2877, 0.1167], ["O", 0.1392, 0.3947, 0.251], ["Pr", 0.4961, 0.9234, 0.2414], ["O", 0.8226, 0.238, 0.4107], ["O", 0.5921, 0.4018, 0.4263], ["O", 0.1234, 0.8344, 0.3939], ["O", 0.357, 0.4939, 0.0741], ["O", 0.1893, 0.8757, 0.0026], ["Pr", 0.9608, 0.14, 0.8323], ["Be", 0.6762, 0.514, 0.4407], ["Pr", 0.0416, 0.8742, 0.6061], ["Be", 0.6945, 0.2792, 0.7899], ["O", 0.3962, 0.301, 0.2818], ["Be", 0.9064, 0.6336, 0.6687], ["Pr", 0.7689, 0.0795, 0.5235], ["O", 0.9872, 0.5818, 0.3507], ["O", 0.8862, 0.7027, 0.5442], ["O", 0.3182, 0.3786, 0.5831], ["Pr", 0.8877, 0.3532, 0.6029], ["Pr", 0.9432, 0.7923, 0.3198], ["O", 0.1329, 0.0705, 0.5288], ["Pr", 0.6454, 0.2435, 0.284], ["O", 0.2191, 0.6354, 0.6077]]}, "run_times": ["r²SCAN and HSE06 on the channel's crystal in our DFT code (8 atoms): 279 s on 16 vCPUs (AMD EPYC).", "melt, quench and vibrations of the glass with PET-MAD, 6 runs (101 atoms): 842 to 1,648 s each on 4 vCPUs (AMD EPYC, Intel Xeon).", "r²SCAN relaxation of the glass in our DFT code, 6 runs (101 atoms): 229 to 1,074 s each on 16 vCPUs (AMD EPYC, Intel Xeon).", "levels of the glass in our DFT code, once with HSE06 and twice with dielectric-dependent PBE0, 6 runs (101 atoms): 242 to 368 s each on 16 vCPUs (Intel Xeon).", "melt and quench of the insulator on the channel with PET-MAD, 10 runs (241 atoms): 451 to 1,499 s each on 16 vCPUs (AMD EPYC, Intel Xeon).", "r²SCAN relaxation of the stack in our DFT code, 10 runs (241 atoms): 397 to 1,358 s each on 16 vCPUs (AMD EPYC, Intel Xeon)."]}